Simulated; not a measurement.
{"formula": "Ga2S3", "space_group": "Imm2", "property": "infrared spectrum", "method": {"name": "r²SCAN, from the harmonic vibrations at Γ and the Born charges", "program": "dft", "known_error": "In our tests of r²SCAN on 200 measured infrared and Raman lines of 41 crystals, half of the frequencies were within 1.6% and nine in ten within 7%, soft ones worst, but no intensity was compared with a measurement."}, "notes": ["By symmetry, the optical modes are 2A2, seen in Raman spectra alone; and 4A1 + 2B1 + 4B2, seen in both Raman and infrared spectra.", "Only a few kinds of bond are examined in naming a mode's motion, so it may also stretch others.", "The lines are at their harmonic, transverse frequencies. Stability away from Γ wasn't calculated. Intensities are areas, averaged over directions and for a mole of the formula as it's written. A relative one has the largest as 100, and is null where symmetry forbids the line. Brackets give the direction of the field that is absorbed. Only the main shares of the kinetic energy are given.", "The remaining notes are on the crystal's structure and ground state.", "The gap in r²SCAN is typically 20 to 30% too narrow, by our tests."], "values": {"infrared_active_lines": 10, "strongest_line_cm-1": 294, "its_intensity_km_per_mol": 539, "total_intensity_km_per_mol": 1633, "highest_polar_longitudinal_frequency_cm-1": 442, "lines": [{"frequency_cm-1": 87, "symmetry": "B1 (∥ a)", "relative_intensity": 8, "raman_active": true, "kinetic_energy": "S 89%"}, {"frequency_cm-1": 102, "symmetry": "A2", "relative_intensity": null, "raman_active": true, "kinetic_energy": "Ga 84%, S 16%"}, {"frequency_cm-1": 153, "symmetry": "B2 (∥ b)", "relative_intensity": 1, "raman_active": true, "kinetic_energy": "Ga 62%, S 38%"}, {"frequency_cm-1": 159, "symmetry": "A1 (∥ c)", "relative_intensity": 10, "raman_active": true, "kinetic_energy": "Ga 77%, S 23%"}, {"frequency_cm-1": 215, "symmetry": "A1 (∥ c)", "relative_intensity": 1, "raman_active": true, "kinetic_energy": "S 93%"}, {"frequency_cm-1": 283, "symmetry": "B2 (∥ b)", "relative_intensity": 32, "raman_active": true, "kinetic_energy": "S 52%, Ga 48%"}, {"frequency_cm-1": 294, "symmetry": "B1 (∥ a)", "relative_intensity": 100, "raman_active": true, "kinetic_energy": "S 70%, Ga 30%", "motion": "stretches Ga–S"}, {"frequency_cm-1": 316, "symmetry": "A2", "relative_intensity": null, "raman_active": true, "kinetic_energy": "S 84%, Ga 16%", "motion": "stretches Ga–S"}, {"frequency_cm-1": 344, "symmetry": "A1 (∥ c)", "relative_intensity": 70, "raman_active": true, "kinetic_energy": "S 73%, Ga 27%", "motion": "stretches Ga–S"}, {"frequency_cm-1": 346, "symmetry": "B2 (∥ b)", "relative_intensity": 33, "raman_active": true, "kinetic_energy": "S 89%", "motion": "stretches Ga–S"}, {"frequency_cm-1": 382, "symmetry": "A1 (∥ c)", "relative_intensity": 2, "raman_active": true, "kinetic_energy": "S 70%, Ga 30%", "motion": "stretches Ga–S"}, {"frequency_cm-1": 406, "symmetry": "B2 (∥ b)", "relative_intensity": 46, "raman_active": true, "kinetic_energy": "S 80%, Ga 20%", "motion": "stretches Ga–S"}]}, "measured": ["Measured on Ga2S3 (γ, F-43m): zone-centre LO phonon 10.8 THz, or 360 cm⁻¹ (298 K, infrared reflectivity).", "Measured on Ga2S3 (γ, F-43m): zone-centre LO phonon 10.8 THz (298 K, infrared reflectivity)."], "structure": {"cell": {"a": 3.677, "b": 11.139, "c": 5.365}, "sites": [["Ga", "4d", 0, 0.1592, 0], ["S", "2a", 0, 0, 0.2434], ["S", "4d", 0, 0.3337, 0.236]], "relaxed_in": "r²SCAN", "starting_structure": "a calculated one from the Alexandria database"}, "ground_state": {"method": "r²SCAN", "program": "dft", "energy_above_hull_meV_per_atom": 0, "magnetic_order": "none"}, "notes_on_the_results": {"notes": ["The Born charges, as means over directions and each element's atoms, are 2.68 for Ga and −1.79 for S. A line's dipole needn't follow from the mean Born charges, since their principal values run from −2.59 to −0.96 for S."]}, "run_times": {"this_property": ["r²SCAN DFPT Γ-point phonons, permittivity and Born charges with their ground state (5 atoms, 128 k-points, further k-points of its own for the field's response): 19 s on 16 vCPUs (AMD EPYC)."]}}